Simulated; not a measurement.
{"formula": "Cr6AlSi", "space_group": "Pm-3", "property": "plasma frequency and Fermi velocity", "method": {"name": "r²SCAN", "program": "The DFT code and BoltzTraP2 26.3.1", "known_error": "In our tests on 28 metals, its plasma frequencies missed the measured ones by 13% in the median and were mostly too high, most of all in the magnets Fe and FeSn, at 1.7 and 2.6 times the measured."}, "notes": ["BoltzTraP2 interpolated the bands from 342 irreducible k-points. The sums over the Fermi surface are at 300 K, without spin–orbit coupling. The plasma frequency is Drude's, unscreened. All electrons are taken to have one mean free path λ, which isn't calculated. Correlations that make electrons heavier are left out.", "These are the figures of the magnetic order that is given, and can change much with that order.", "The remaining notes are on the crystal's structure and ground state.", "r²SCAN puts the magnetic metals Cr, Fe and Co too low in energy beside many of their compounds, so one that has been made can seem unstable, most of all where that element is among its competing phases.", "r²SCAN can give a metal moments that are too large, or that the real one lacks, and can choose the wrong order."], "caution": "The crystal's structure or ground state is in some doubt; see the notes after the results.", "values": {"plasma_frequency_eV": 2.79, "rms_fermi_velocity_1e5_m_per_s": 2.92, "resistivity_times_mean_free_path_1e-16_ohm_m2": 19.1}, "structure": {"cell": {"a": 4.63}, "sites": [["Cr", "6f", 0.2549, 0, 0.5], ["Al", "1a", 0, 0, 0], ["Si", "1b", 0.5, 0.5, 0.5]], "relaxed_in": "r²SCAN", "starting_structure": "a calculated one from the Alexandria database"}, "ground_state": {"method": "r²SCAN", "program": "dft", "energy_above_hull_meV_per_atom": 101, "magnetic_order": "antiferromagnetic"}, "notes_on_the_results": {"notes": ["On their own k-mesh, these sums have 0.43 states per eV and atom at the Fermi level.", "The remaining notes are on the crystal's structure and ground state.", "In its magnetic order, a distortion strains the crystal by up to 1.0%, which is averaged out in the structure that is given."]}, "run_times": {"this_property": ["r²SCAN single point with band energies, 3 runs (8 atoms, 896 k-points, spin-polarised): from 21 s (bands at 120 k-points) to 32 s (bands at 320 k-points) on 16 vCPUs (AMD EPYC), summing to 83 s.", "BoltzTraP2, band interpolation and Boltzmann transport, 2 runs (8 atoms, 10 bands): 6 s (120 irreducible k-points) and 6 s (342 irreducible k-points) on 4 vCPUs (AMD EPYC).", "Together these used 23 vCPU-minutes."]}}